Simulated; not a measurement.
{"formula": "La18Co28In3", "space_group": "I4/mmm", "property": "electric field gradients and quadrupole couplings", "method": {"name": "r²SCAN", "program": "dft", "known_error": "In our tests on 74 crystals, none a known magnet or with a U, 83 quadrupole couplings lay typically 10% from the measured ones, but small ones can be far off, and in four salts with nearly degenerate d orbitals Fe's Mössbauer splittings were mostly 1.6 to 3 times too large."}, "notes": ["The gradients are for atoms at rest. Vzz is the tensor's principal value of largest size. A coupling is the size of eQVzz/h, for the isotope's tabulated quadrupole moment Q (Stone, IAEA, INDC(NDS)-0833, 2021). A site's number counts its element's sites in the structure's order.", "Spin–orbit coupling is left out, which can move the gradients at and beside In. In our tests it moved some heavy elements' by next to nothing, and Bi's in Bi₂Se₃ by over half.", "The gradients are those of the magnetic state, whose order, uneven filling of the orbitals or slight distortion can give a site a gradient or an asymmetry that the structure's symmetry forbids. Where it makes a site's atoms differ, the largest is given. An NQR line leaves out the hyperfine field of that order, which would split it.", "The remaining notes are on the crystal's structure and ground state.", "r²SCAN puts the magnetic metals Cr, Fe and Co too low in energy beside many of their compounds, so one that has been made can seem unstable, most of all where that element is among its competing phases.", "r²SCAN can give a metal moments that are too large, or that the real one lacks, and can choose the wrong order."], "caution": "Some of these results are doubtful; see the notes after them.", "values": {"sites": {"La1": {"Vzz_1e21_V_per_m2": -1.2, "asymmetry": 0.78, "isotope": "139La", "quadrupole_coupling_size_MHz": 5.98, "highest_NQR_line_MHz": 1.2}, "La2": {"Vzz_1e21_V_per_m2": 9.71, "asymmetry": 0.46, "isotope": "139La", "quadrupole_coupling_size_MHz": 48.3, "highest_NQR_line_MHz": 10.1}, "La3": {"Vzz_1e21_V_per_m2": 8.83, "asymmetry": 0.65, "isotope": "139La", "quadrupole_coupling_size_MHz": 44.0, "highest_NQR_line_MHz": 9.01}, "La4": {"Vzz_1e21_V_per_m2": -9.07, "asymmetry": 0.81, "isotope": "139La", "quadrupole_coupling_size_MHz": 45.2, "highest_NQR_line_MHz": 9.01}, "Co1": {"Vzz_1e21_V_per_m2": -6.5, "asymmetry": 0.34, "isotope": "59Co", "quadrupole_coupling_size_MHz": 66.0, "highest_NQR_line_MHz": 14.0}, "Co2": {"Vzz_1e21_V_per_m2": -6.46, "asymmetry": 0.25, "isotope": "59Co", "quadrupole_coupling_size_MHz": 65.6, "highest_NQR_line_MHz": 14.0}, "Co3": {"Vzz_1e21_V_per_m2": -3.06, "asymmetry": 0.7, "isotope": "59Co", "quadrupole_coupling_size_MHz": 31.0, "highest_NQR_line_MHz": 6.3}, "In1": {"Vzz_1e21_V_per_m2": 8.2, "asymmetry": 0.0, "Vzz_axis": "along c (towards a neighbouring In)", "isotope": "115In", "quadrupole_coupling_size_MHz": 153, "highest_NQR_line_MHz": 25.5}, "In2": {"Vzz_1e21_V_per_m2": 16.1, "asymmetry": 0.0, "Vzz_axis": "along c (towards a neighbouring In)", "isotope": "115In", "quadrupole_coupling_size_MHz": 301, "highest_NQR_line_MHz": 50.2}}}, "structure": {"cell": {"a": 14.485, "c": 9.585}, "sites": [["La", "4c", 0, 0.5, 0], ["La", "8i", 0.2395, 0, 0], ["La", "8j", 0.2731, 0.5, 0], ["La", "16m", 0.1634, 0.1634, 0.2381], ["Co", "8h", 0.2546, 0.2546, 0], ["Co", "16n", 0, 0.3594, 0.2504], ["Co", "32o", 0.1447, 0.3515, 0.376], ["In", "2a", 0, 0, 0], ["In", "4e", 0, 0, 0.3305]], "relaxed_in": "r²SCAN", "starting_structure": "a calculated one from the Materials Project"}, "ground_state": {"method": "r²SCAN", "program": "dft", "energy_above_hull_meV_per_atom": 33, "magnetic_order": "ferromagnetic"}, "notes_on_the_results": {"notes": ["By Löwdin's projections, In1's p orbital along the axis of Vzz holds 0.67 electrons, and the two across it 0.81 each on average; In2's p orbital along the axis of Vzz holds 0.61 electrons, and the two across it 0.84 each on average. These counts move charge from anions to cations, so they compare only between sites with like neighbours, and to about 0.03 electron. In our tests such counts followed large changes of a gradient, but not always those of about 10%.", "At La1, La2, La3, La4, Co1, Co2 and Co3, a coarser mesh of k-points may change the gradient by up to a quarter, or by 0.04 × 10²¹ V/m² where it is small.", "Where the asymmetry is near 1, Vzz's sign and axis say little."]}, "run_times": {"this_property": ["r²SCAN single point with electric field gradients, 2 runs (49 atoms, spin-polarised): 4.2 min (48 k-points) and 5.6 min (96 k-points) on 16 vCPUs (AMD EPYC).", "r²SCAN single point (49 atoms, 96 k-points, spin-polarised): 6.6 min on 16 vCPUs (AMD EPYC).", "Together these used 4.4 vCPU-hours."]}}